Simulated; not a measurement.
{"step": "Mo(NH)Br3* + H* → Mo(NH)Br2* + HBr*", "face": "β-Mo₂N(001)", "about": "Part of a network of reactions for the thermal atomic layer deposition of Mo2N on itself. The slab was cut from the crystal at rev-vdW-DF2's lattice (a = 4.244, c = 7.987 Å), and is 10.3 Å thick, with its lowest 67% of atoms held and Mo and N outermost. In rev-vdW-DF2 it had the lowest surface energy of 12 endings with the film's own formula, of 8 low-index faces that aren't polar, each in its smallest cell. In rev-vdW-DF2's tests of this slab with Cl, CO and an adatom, a finer k-mesh than the energies' moved an energy of adsorption by up to 0.03 eV (1.3%), a wider cell (where the site was the same) by 0.01 eV (0.4%), and more held layers by 0.01 eV (0.6%), where the percentages are of those energies' mean size. In rev-vdW-DF2 3.5% of the bulk crystal's phonon modes are imaginary, down to 125i cm⁻¹, so it may distort, though this slab didn't. By that functional's static energies this ending would take up more N wherever the film is stable, so a lone fragment here binds to a face that would probably be partly covered. Vibrations are taken on a rigid slab, so by the reduced mass the stretch of a bond to one of its N, other than H's, can be a quarter or more too low. The film is taken to be this form of the crystal, though it may grow in another, or be amorphous.", "method": "Plane-wave PAW DFT in our DFT code. rev-vdW-DF2 made the structures and vibrations, from starts that learned potentials proposed, and r²SCAN+rVV10, optB88-vdW and RPBE are single points on those structures. optB88-vdW is close kin to rev-vdW-DF2, so their agreement shows little, and RPBE has no dispersion, so it binds large fragments too weakly. A star marks what is adsorbed. Each fragment is alone in its cell on a clean face, where a film that grows is crowded and rough. Energies are electronic, with no zero-point energy unless they say so. The slab is Mo72N36, with its lowest 72 atoms held, in a cell of 1.08 nm² by 25 Å, with a dipole correction. Its k-mesh is 2×2 shifted for structures and 3×3 shifted for energies, which are extrapolated from a Gaussian smearing of 0.2 eV. Each energy had a search for lower electronic states. rev-vdW-DF2's also tested for a magnet, and the other methods have spin only where it found one. Reactants and products are each at their lowest found, and apart, from runs that aren't among those timed here.", "search": "The learned potential PET-MAD began 36 scans and 80 guesses with the bonds half made, and refined the lowest.", "known_errors": ["Against 9 binding energies of H, O and small molecules on Ru, Rh and Ir, derived from measurements, the mean absolute error was 0.33 eV (29% of the mean size) in rev-vdW-DF2, 0.49 (43%) in r²SCAN+rVV10, 0.33 (29%) in optB88-vdW and 0.29 (25%) in RPBE. In rev-vdW-DF2, all of them were too strong. RPBE's error is mostly that of NH₃ and two alkanes, which it binds too weakly or not at all. In rev-vdW-DF2, 7 differences between them of over 0.2 eV (0.61 on average) were 25% off, and 100% had the right sign. So rev-vdW-DF2 missed our pass mark (0.2 eV and 25%, with differences under 50% off and 85% right in sign). Trends between faces are barely tested. No measured case had a halogen, a precursor or a large ligand, or was on Mo or a compound.", "In all 26 whole reactions that were checked against tabulated enthalpies (of metal halides, carbonyls and RuO₄), all four methods put the way from the gaseous precursor to the film too far uphill, by a mean 1.6 to 1.9 eV a molecule (47% to 57% of the mean size). Their spread doesn't show this error, and how it's shared among the steps is unknown.", "A random 162 steps were searched again on PET-MAD alone, about three times as hard and from another seed. In rev-vdW-DF2 its top was over 0.1 eV lower (about 14% of a typical barrier) in 24, and that much higher in 11. Only 10 of the lower ones were converged saddles that lead to the products, and those were at most 0.5 eV lower.", "As a test of the program alone, VASP made r²SCAN+rVV10 single points on the same structures for 1099 steps of smaller fragments without spin. Its barriers differed from our DFT code's by a mean 0.004 eV (0.6% of their mean size), and by at most 0.03."], "outcome": "Its barrier is unknown, which doesn't show that the step is slow. The search with the potential found no path from these reactants to these products.", "reaction_energy_eV": {"rev-vdW-DF2": 2.19, "r²SCAN+rVV10": 2.19, "optB88-vdW": 2.14, "RPBE": 2.08, "range": "0.11 eV, 5% of their mean size (0.05 eV without RPBE)", "signs": "agree"}, "doubts": ["Some of these results are doubtful; see the notes after them."], "notes_on_the_results": {"doubts": ["Mo(NH)Br3* had the program's warning on its electronic state: density in vacuum."]}, "run_times": ["a search for a fragment's poses with the learned potential PET-MAD (114 atoms): 861 s on 16 vCPUs (AMD EPYC).", "a search for a step's saddles with the learned potential PET-MAD (115 atoms): 3,055 s on 16 vCPUs (Intel Xeon)."]}